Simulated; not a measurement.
{"formula": "YNiP2", "space_group": "I-4m2", "property": "electric field gradients and quadrupole couplings", "method": {"name": "r²SCAN", "program": "our DFT code", "known_error": "In our tests on 74 crystals, 83 quadrupole couplings of various elements lay typically 10% from the measured ones, and within 25% four times in five, though small ones can be far off."}, "notes": ["The gradients are for atoms at rest. Vzz is the tensor's principal value of largest size. A coupling is the size of eQVzz/h, for the isotope's tabulated quadrupole moment Q (Stone, IAEA, INDC(NDS)-0833, 2021).", "The gradient at Ni is less sure than the known error says. In our repeats of gradients over 0.3 × 10²¹ V/m² that passed our other checks, our DFT code's and VASP's sizes differed by over a quarter at 17 of 48 sites of Ni and 12 of 44 of Ir, against 4% of all others."], "caution": "Some of these results are doubtful; see the notes after them.", "values": {"sites": {"Y": {"Vzz_1e21_V_per_m2": -0.22, "asymmetry": 0.0}, "Ni": {"Vzz_1e21_V_per_m2": 0.71, "asymmetry": 0.0, "Vzz_axis": "along c", "isotope": "61Ni", "quadrupole_coupling_size_MHz": 2.78, "highest_NQR_line_MHz": 1.39}, "P": {"Vzz_1e21_V_per_m2": 6.91, "asymmetry": 0.14}}}, "structure": {"cell": {"a": 3.81, "c": 9.13}, "sites": [["Y", "2a", 0, 0, 0], ["Ni", "2c", 0, 0.5, 0.25], ["P", "4e", 0, 0, 0.3745]], "relaxed_in": "r²SCAN", "starting_structure": "a calculated one from the Alexandria database"}, "ground_state": {"method": "r²SCAN", "program": "our DFT code", "energy_above_hull_meV_per_atom": 34, "magnetic_order": "none"}, "notes_on_the_results": {"notes": ["By Löwdin's projections, Ni's d orbitals hold 8.88 electrons, and dxy + dx²−y² − (dxz + dyz)/2 − dz² is +0.06, with z along the axis of Vzz. These counts move charge from anions to cations, so they compare only between sites with like neighbours, and to about 0.03 electron. A positive imbalance makes Vzz more positive, but uneven p orbitals, which aren't counted, often outweigh it.", "At Y and P, a coarser mesh of k-points may change the gradient by up to a quarter, or by 0.04 × 10²¹ V/m² where it is small."]}, "run_times": {"this_property": ["Our DFT code, r²SCAN single point with electric field gradients (4 atoms, 16,200 k-points): 23 s on 16 vCPUs (AMD EPYC).", "Our DFT code, r²SCAN single point with electric field gradients (4 atoms, 6,561 k-points): 39 s on 4 vCPUs (AMD EPYC).", "Our DFT code, r²SCAN single point (4 atoms, 3,200 k-points): 32 s on 4 vCPUs (AMD EPYC).", "Together these used 11 vCPU-minutes."]}}